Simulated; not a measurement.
{"material": "amorphous Zr₅₇Ta₂₇Si₁₀Nb₆ oxide", "nominal_atomic_percent": {"Nb": 1.9, "O": 68.4, "Si": 3.16, "Ta": 8.53, "Zr": 18.01}, "how_its_cells_were_made": "The learned potential PET-MAD-S 1.6 cooled 6 melts of about 100 atoms (starting temperature 3700 to 4400 K) at 82 to 98 K/ps, with its pressure corrected to DFT's, to 45% of their starting temperature, and then to 300 K in a few ps. VASP, in r²SCAN+rVV10 without spin, then relaxed each glass's atoms and volume at 0 K. Springs kept the hot anions from pairing. So fast a quench leaves more disorder than a real glass has, and the composition may really crystallise or unmix.", "cell": "Number 3 of 6. One cell's values scatter about the glass's.", "atoms_in_the_cell": {"Nb": 1, "O": 69, "Si": 4, "Ta": 9, "Zr": 18}, "structure": {"method": "A learned potential's quench, last relaxed in r²SCAN+rVV10 by our DFT code.", "cubic_cell_side_angstrom": 10.833, "positions_angstrom": {"Nb": [[8.41, 5.19, 7.08]], "O": [[1.06, 8.87, 5.33], [3.52, 0.82, 1.66], [9.81, 0.2, 9.57], [3.04, 9.84, 6.79], [8.62, 0.19, 5.69], [8.14, 1.4, 3.43], [1.59, 4.39, 6.33], [1.89, 3.99, 2.07], [10.27, 3.16, 10.43], [10.28, 5.05, 1.2], [4.84, 3.7, 0.98], [7.73, 8.48, 2.71], [2.3, 4.7, 8.98], [2.7, 1.43, 6.25], [1.06, 0.27, 8.35], [0.59, 5.61, 4.03], [5.74, 3.63, 3.86], [8.05, 6.68, 8.04], [6.6, 8.22, 9.48], [9.3, 1.95, 7.75], [10.24, 4.42, 7.26], [0.75, 0.54, 0.9], [3.36, 4.86, 4.26], [8.47, 1.76, 0.83], [4.94, 6.42, 6.77], [2.4, 2.6, 0.16], [7.72, 4.38, 0.41], [7.91, 10.45, 8.09], [2.35, 6.84, 7.39], [6.65, 1.89, 6.82], [3.61, 6.72, 10.41], [0.17, 5.92, 9.52], [8.11, 3.88, 2.91], [6.16, 6.43, 0.99], [1.86, 8.7, 0.34], [10.54, 2.4, 2.46], [10.57, 8.79, 10.06], [4.3, 3.72, 6.46], [6.8, 4.41, 6.26], [6.48, 2.18, 9.74], [5.93, 1.34, 1.82], [9.49, 10.23, 2.99], [5.17, 10.51, 8.69], [6.0, 9.31, 6.11], [4.28, 8.17, 8.4], [7.92, 4.07, 8.63], [5.56, 5.06, 9.08], [9.42, 8.24, 4.78], [7.77, 10.04, 0.24], [9.38, 2.85, 5.11], [4.13, 2.27, 8.82], [2.83, 0.01, 10.02], [1.62, 6.15, 0.91], [1.02, 2.89, 4.52], [4.58, 7.41, 4.44], [1.22, 0.42, 3.6], [3.61, 7.48, 2.07], [5.69, 9.83, 2.69], [3.43, 2.13, 3.78], [9.98, 9.14, 7.24], [9.0, 5.35, 5.26], [10.71, 6.79, 6.62], [5.97, 0.93, 4.69], [6.38, 6.03, 3.5], [0.25, 0.55, 5.91], [4.56, 9.01, 0.11], [3.57, 10.19, 4.25], [8.73, 7.19, 10.65], [10.35, 7.83, 2.3]], "Si": [[9.28, 8.61, 3.21], [5.2, 9.04, 9.42], [3.32, 7.99, 0.53], [10.5, 8.25, 5.99]], "Ta": [[0.97, 5.66, 7.83], [10.68, 4.34, 5.26], [9.3, 3.46, 1.49], [1.97, 10.56, 5.25], [0.97, 10.36, 10.28], [4.72, 0.59, 3.22], [2.85, 3.16, 5.34], [6.97, 0.03, 6.5], [10.03, 0.28, 7.56]], "Zr": [[8.55, 9.08, 9.61], [5.19, 5.38, 5.06], [2.14, 5.78, 2.84], [10.72, 7.15, 0.46], [4.3, 8.29, 6.24], [6.35, 4.56, 2.0], [10.08, 1.13, 4.11], [7.26, 2.69, 4.7], [5.72, 7.74, 2.62], [8.57, 2.19, 9.66], [3.27, 0.54, 8.2], [7.23, 6.01, 10.05], [7.58, 0.0, 2.0], [5.82, 3.27, 8.1], [1.83, 1.92, 2.17], [1.22, 4.27, 10.81], [4.5, 2.0, 0.15], [3.88, 6.09, 8.62]]}}, "density": {"method": "The volume that VASP's r²SCAN+rVV10 gave after the learned potential's quench.", "known_error": "It was 4% from the measured density (root mean square) in 45 oxide glasses and dense films.", "g_per_cm3": 5.98}, "thermal_conductivity": {"method": "Calculated by the harmonic theory of Allen and Feldman, in r²SCAN+rVV10 without spin, by our plane-wave PAW DFT code. That relaxed the cell's atoms again at its volume, to 0.003 eV/Å, and found its force constants by perturbation theory, at 500 eV and Γ. They were interpolated to 4×4×4 wavevectors, with the long-ranged forces of the Born charges. A mode's diffusivity sums its couplings to the others by the heat flux, and we gave that sum's delta function a Gaussian's standard deviation of 1.2 meV, which is four spacings of the lower half of the modes. The modes have Bose–Einstein statistics, and the structure is frozen at every temperature. Anharmonicity, the long free paths of sound waves, any electrons' heat and a film's interfaces are left out.", "known_error": "It usually reads low, and it failed its check on films. For about 55 bulk oxide glasses at room temperature, it gave a median 0.8 of the measured value, and 0.65 to 1.1 for eight in ten. About a quarter of those were measured as diffusivities, which we multiplied by our own heat capacities. For 19 oxide and nitride films the median was 0.8 too, but that range was 0.5 to 1.6, and it predicted the changes between one laboratory's films no better than assuming none. In–Zn and In–Ga–Zn oxides read 0.45 to 0.75, and no oxide of Hf or Zr could be checked. Other temperatures are nearly unchecked, and the cold values can be much lower still, as Si₃N₄'s was at 100 K.", "at_300_k_w_per_m_k": 0.888, "along_x_y_and_z_at_300_k_w_per_m_k": [0.922, 0.862, 0.88], "by_temperature_w_per_m_k": {"100 K": 0.425, "150 K": 0.6, "200 K": 0.728, "250 K": 0.821, "300 K": 0.888, "400 K": 0.974, "500 K": 1.02, "600 K": 1.05}}, "dielectric_response": {"method": "Perturbation theory in r²SCAN+rVV10 by our DFT code, on a shifted 2×2×2 mesh, with the ions' part from the harmonic modes at Γ. One soft mode can dominate that part in a cell.", "known_error": "These weren't themselves checked against measurements. In 356 oxide cells both constants were a median 2% above those of a method in VASP, whose static constant erred by about 25% against measured oxides. That one was 1.6 to 1.8 times too high for five of nine films with much La or Zr, and only 0.4 to 0.6 of the four highest measured constants, those of Nb₂O₅, SrTa₂O₆, LaLuO₃ and a bismuth borate.", "electronic_dielectric_constant": 4.39, "static_dielectric_constant": 19.9, "mean_born_charges_e": {"Nb": 5.41, "O": -2.44, "Si": 3.84, "Ta": 5.91, "Zr": 5.24}}, "run_times": ["r²SCAN+rVV10 relaxation, perturbation theory with a field and Allen–Feldman sums in our DFT code (101 atoms): 540 s on 16 vCPUs (AMD EPYC)."]}